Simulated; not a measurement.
{"formula": "LaSbS2Br2", "space_group": "P2_1/c", "property": "relaxed structure and ground state", "method": {"name": "PBE", "program": "VASP 6.6.1", "in_general": "The crystal is relaxed with density functional theory in VASP, a plane-wave PAW code, using PBE, a GGA functional, with spin. DFT starts from a learned potential's guess (PET-MAD or PET-OMat) where that lies near the starting structure, and from the starting structure too where the guess goes far. A few collinear magnetic orders are tried wherever a moment survives, and the relaxation keeps the starting symmetry unless such an order lowers it. All this is at 0 K, for perfectly ordered crystals, without zero-point energy, spin–orbit coupling, a Hubbard U or long-range dispersion forces. VASP gives the energies, forces and stresses, and our own optimiser moves the atoms and the cell, with the stress corrected for the finite cutoff."}, "structure": {"cell": {"a": 8.768, "b": 9.382, "c": 18.554, "beta": 103.31}, "sites": [["La", "4e", 0.1153, 0.1347, 0.2382], ["La", "4e", 0.378, 0.631, 0.2542], ["Sb", "4e", 0.2198, 0.664, 0.9341], ["Sb", "4e", 0.2246, 0.0426, 0.9418], ["S", "4e", 0.0178, 0.6473, 0.4383], ["S", "4e", 0.1584, 0.6676, 0.7997], ["S", "4e", 0.1612, 0.0621, 0.807], ["S", "4e", 0.4252, 0.6476, 0.4404], ["Br", "4e", 0.0591, 0.6278, 0.1346], ["Br", "4e", 0.3421, 0.5568, 0.6663], ["Br", "4e", 0.3449, 0.1751, 0.672], ["Br", "4e", 0.4186, 0.129, 0.3616]], "relaxed_in": "PBE", "starting_structure": "a measured one from the Crystallography Open Database", "before_relaxation": {"space_group": "P2_1/c", "cell": {"a": 8.785, "b": 9.236, "c": 17.372, "beta": 104.09}, "sites": [["La", "4e", 0.1139, 0.1351, 0.2366], ["La", "4e", 0.3776, 0.6301, 0.2555], ["Sb", "4e", 0.2269, 0.6602, 0.946], ["Sb", "4e", 0.2304, 0.0446, 0.9536], ["S", "4e", 0.027, 0.6493, 0.4481], ["S", "4e", 0.1606, 0.666, 0.804], ["S", "4e", 0.1632, 0.0655, 0.8117], ["S", "4e", 0.4266, 0.6484, 0.448], ["Br", "4e", 0.0549, 0.6247, 0.1274], ["Br", "4e", 0.3385, 0.5607, 0.6593], ["Br", "4e", 0.3421, 0.1756, 0.6652], ["Br", "4e", 0.4224, 0.1276, 0.3679]]}}, "values": {"volume_Å3_per_atom": 30.94, "density_g_per_cm3": 4.33, "formation_energy_eV_per_atom": -1.325, "band_gap_eV": 2.2, "least_direct_gap_eV": 2.22, "magnetic_order": "none"}, "measured": ["Measured at an unlisted temperature: a = 8.785 Å, b = 9.236 Å, c = 17.372 Å and β = 104.09° (Gout et al., Journal of Solid State Chemistry 158, 218, 2001; COD 1526152). The relaxed volume is 8.6% larger. In the measured cell, the relaxed fractional coordinates put every atom within 0.21 Å of its measured place."], "notes_on_the_results": {"notes": ["Relaxed LaSbS₂Br₂: space group P2_1/c, 48 atoms in the primitive cell, 30.94 Å³ per atom, 4.33 g/cm³", "Neighbours: La1 has 5 S at 2.99 to 3.22 Å and 4 Br at 3.08 to 3.19 Å. La2 has 3 S (1 at 2.95, 1 at 2.96 and 1 at 3.39 Å) and 6 Br at 3.09 to 3.33 Å. Sb1 and Sb2 have 3 S at 2.43 to 2.53 Å [SbS₃ trigonal pyramid]. S1 and S4 have 2 Sb at 2.51 to 2.53 Å (89 to 90° apart) and 1 La at 3.22 to 3.39 Å. S2 and S3 have 1 Sb at 2.43 to 2.44 Å and 3 La at 2.95 to 3.10 Å. Br1 and Br4 have 2 La at 3.08 to 3.14 Å (89 to 91° apart). Br2 has 3 La (1 at 3.10, 1 at 3.19 and 1 at 3.33 Å). Br3 has 3 La (1 at 3.09, 1 at 3.14 and 1 at 3.23 Å). The shortest Sb–Sb distance is 3.55 Å.", "The strongest bonds, judged by their lengths, form layers, and the shortest contact between those is Sb–S at 3.48 Å.", "Formation energy: −1.325 eV per atom, from double hcp La (space group P6_3/mmc), rhombohedral Sb (space group R-3m), orthorhombic S₈ (space group Fddd) and solid Br₂ (space group Cmce).", "Magnetism: no moments survive from a start with parallel spins.", "Band gap (PBE): 2.20 eV, indirect, from a point near k = (0.5, 0.25, 0) to a point near k = (0.2, 0.01, −0.47). At their nearest, the two edges' k-points lie 0.30 Å⁻¹ apart. The least direct gap is 2.22 eV, at a point near k = (0.18, 0.01, −0.49). Here k is in the reciprocal axes of the conventional cell."]}, "run_times": {"this_calculation": ["The learned potential PET-MAD, first guess at the structure, which DFT may not use (48 atoms): 16 s on 4 vCPUs (AMD EPYC).", "VASP, PBE single point (48 atoms, 4 k-points, spin-polarised, light settings): 9.1 min on 32 vCPUs (AMD EPYC).", "The learned potential PET-OMat, finite-difference Hessian to precondition DFT's relaxation, 2 runs (48 atoms): 13 to 14 s each on 4 vCPUs (Intel Xeon).", "VASP, PBE relaxation, 2 runs (48 atoms): 69 min (4 k-points, 10 steps) and 2.9 h (16 k-points, 11 steps) on 32 vCPUs (AMD EPYC).", "VASP, PBE single point with band energies (48 atoms, 9 k-points, bands at 114 k-points): 3.0 h on 32 vCPUs (AMD EPYC).", "Together these used 231 vCPU-hours."]}}